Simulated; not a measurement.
{"formula": "MgNiRhO4", "space_group": "Imma", "property": "Bader charges", "method": {"name": "r²SCAN+U (U = 2.4 eV on Ni), with Bader's analysis of the density", "program": "our DFT code", "known_error": "In our tests on over 100 crystals, our DFT code's and VASP's mean charges of an element differed by 0.01 e in the median, and by about 0.3 e at most, in perchlorates, where our DFT code's match a calculation with all the electrons."}, "notes": ["A Bader charge is not an oxidation state: in a salt it's usually smaller, and in an alloy it also counts how the atoms share the space.", "Our own script averages the atoms' charges, and gives any maximum of the density on a bond between two like atoms of a non-metal or metalloid to those atoms.", "Electrons between the atoms, as in an electride, count as an atom's unless the density has a maximum there.", "The remaining notes are on the crystal's structure and ground state.", "r²SCAN+U can choose the wrong magnetic order, or give one to a crystal that really has none."], "caution": "The crystal's structure or ground state is in some doubt; see the notes after the results.", "structure": {"cell": {"a": 5.875, "b": 6.025, "c": 8.495}, "sites": [["Mg", "4e", 0, 0.25, 0.6358], ["Ni", "4c", 0.25, 0.25, 0.25], ["Rh", "4a", 0, 0, 0], ["O", "8h", 0, 0.0217, 0.2328], ["O", "8i", 0.2294, 0.25, 0.0028]], "relaxed_in": "r²SCAN+U (U = 2.4 eV on Ni)", "starting_structure": "a calculated one from the Alexandria database"}, "values": {"mean_charges_e": {"Mg": 1.75, "Ni": 1.36, "Rh": 1.57, "O": -1.17}, "mean_basin_volumes_Å3": {"Mg": 5.4, "Ni": 8.4, "Rh": 10.9, "O": 12.6}}, "ground_state": {"method": "r²SCAN+U", "program": "our DFT code", "energy_above_hull_meV_per_atom": 50, "magnetic_order": "ferrimagnetic"}, "notes_on_the_results": {"notes": ["The remaining notes are on the crystal's structure and ground state.", "The crystal comes out as a metal with its U, which suits insulators: a U favours moments, and an order of charges or orbitals that would open a gap can be missed.", "The ground state leaves out spin–orbit coupling, which is strong on Rh, and can change or remove the moments, and with them the order and any gap."]}, "run_times": {"this_property": ["Our DFT code, r²SCAN+U single point with Bader charges (14 atoms, 576 k-points, spin-polarised): 40 s on 16 vCPUs (AMD EPYC)."]}}